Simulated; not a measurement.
{"formula": "Mg2CdSe3", "space_group": "Cc", "property": "point defect", "of": {"defect": "Li on Cd's site"}, "method": {"name": "r²SCAN+rVV10 supercell at one k-point, searched from several starting structures in PBEsol, corrected for its size, and set against HSE06's band edges", "program": "VASP 6.6.1, with our DFT code for the band edges and the permittivity, and pydefect 0.10.1 for the correction", "known_error": "Twenty-four acceptors' levels were 0.26 eV from measured ones on average, and mostly too deep, and localised holes were up to 0.8 eV too deep; formation energies were 0.5 eV off for Schottky and Frenkel pairs, nearly all in halides, and a like calculation of neutral oxygen vacancies was 0.8 eV off."}, "notes": ["Charges from +1 to −1 were calculated, in a supercell of 48 atoms whose images lie 11.2 Å apart. There, at one mean-value k-point, away from Γ, VASP relaxed nine defect structures with PBEsol, and then, with r²SCAN+rVV10, the best at each charge that the defect held. A relaxation stops, often at its first step in the second functional, once it is predicted to gain under 4 meV more in the first or 8 meV in the second, and that gain is counted. One that runs out of steps may have up to 50 meV left. The size correction (after Kumagai and Oba) uses a static permittivity of 7.5.", "The remaining notes are on the crystal's structure and ground state.", "The gap in r²SCAN+rVV10 is typically 20 to 30% too narrow, by our tests."], "caution": "Some of these results are doubtful; see the notes after them.", "values": {"host_band_gap_eV": 2.88, "stable_charges": [0, -1], "further_charges_may_be_stable": true, "transition_levels": [{"charges": "0/-1", "above_valence_band_eV": 0.8, "below_conduction_band_eV": 2.09, "kind": "hole localised at the defect"}], "formation_energy_with_fermi_level_at_valence_band_top_eV": {"+1": 1.17, "0": 1.05, "-1": 1.85}, "formation_energy_with_fermi_level_in_mid_gap_eV": 0.41, "growth_for_these_energies": {"favours_the_defect": "most", "chemical_potentials_from_elements_at_0_K_eV": {"Li": -2.1, "Cd": -1.39}, "in_equilibrium_with": ["the phases into which the crystal would decompose, in its place", "solid CdSe from the Materials Project", "solid MgSe from the Materials Project", "solid Li₂Se from the Materials Project", "solid MgSe₂ from the Materials Project"]}, "unpaired_electrons": {"0": 1, "-1": 0}, "capture_of_a_carrier": {"charge_before": 0, "captures": "electron", "zero_phonon_line_eV": 2.09, "relaxation_energy_eV": 0.71, "mean_phonon_energy_meV": 26, "huang_rhys_factor": 26.8, "classical_barrier_to_nonradiative_capture_eV": 0.68, "emission_peak_if_radiative_eV": 1.38, "emission_width_at_300_K_eV": 0.47}}, "structure": {"cell": {"a": 7.327, "b": 12.691, "c": 7.33, "beta": 109.48}, "sites": [["Mg", "4a", 0, 0.0828, 0], ["Mg", "4a", 0.0017, 0.2488, 0.5], ["Cd", "4a", 0.0019, 0.415, 0.001], ["Se", "4a", 0.3707, 0.0874, 0.1184], ["Se", "4a", 0.373, 0.2552, 0.6287], ["Se", "4a", 0.385, 0.4168, 0.129]], "relaxed_in": "r²SCAN+rVV10", "starting_structure": "a calculated one from the Alexandria database"}, "ground_state": {"method": "r²SCAN+rVV10", "program": "our DFT code", "energy_above_hull_meV_per_atom": 17, "magnetic_order": "none"}, "notes_on_the_results": {"notes": ["Aligned by the mean electrostatic potential, HSE06's valence-band top lies 0.31 eV below r²SCAN+rVV10's, and its conduction-band bottom 0.13 eV above r²SCAN+rVV10's, whose gap is 2.44 eV with the supercell's settings. Unless it is said below, a deep level stays put while those edges move, so its depth changes by that edge's shift.", "At the level (0/−1) the hole is localised on a single Se (one with 1 Li and 3 Mg neighbours). Its energy is taken from the orbital that it empties, in the distorted cell with that orbital filled, since r²SCAN would spread it out, and moves with the valence-band top from r²SCAN to HSE06. It isn't known whether the defect can turn positive, since no starting structure put a second hole into the first one's distortion.", "At a charge of −1, it has 4 Se at 2.56 Å, where Cd had 4 Se at 2.65 Å. At a charge of 0 the defect has the localised hole. 73% of its orbital is on one Se. The Se's 3 bonds to Mg, of 2.53 Å, lengthen by 0.09 Å, and its bond to Li, of 2.55 Å, lengthens by 0.70 Å. The Se moves 0.42 Å relative to those neighbours.", "At a charge of +1 it or the atoms near it can rearrange, but the best such structure that was found misses being stable by 0.12 eV where it comes nearest: it has 4 Se at 2.44 to 2.59 Å, where Cd had 4 Se at 2.65 Å, and lies 0.5 Å off the site, and 2 Se atoms have moved 0.9 to 1.0 Å off their sites, and two Se have formed a bond of 2.43 Å.", "These energies put the crystal 17 meV per atom above its competing phases of other formulas, which is within the functional's error, so it is taken as level with them, which narrows the chemical potentials' range or fixes them.", "At a charge of 0 the defect can capture an electron from the conduction-band bottom, which frees 2.09 eV. The atoms then move, by 4.0 amu^½ Å in mass-weighted distance, and give 0.71 eV to phonons, so the emission peaks at 1.38 eV. Of that relaxation, 0.12 eV is the correction for the cell's size, mostly for the ions' polarisation beyond it. The motion and its forces are only those within the cell. By the forces that set off that motion, the phonons' mean energy is 26 meV, and so the Huang–Rhys factor is 27. That makes the band 0.32 eV wide at half its height in the cold, and 0.47 eV at 300 K. The two states' parabolas cross 0.68 eV up, which is the classical barrier to capture without light. Any error in HSE06's gap passes into these energies. Stiff modes rule the phonons' mean energy, so the Huang–Rhys factor is a lower bound. In our tests in GaN, this method's emission peaks were 0.15 to 0.9 eV too low.", "With the Fermi level less than 1.04 eV below the conduction-band bottom its energy is below zero, so it would form until it had pushed the Fermi level back.", "Only the nearest neighbours are listed, so longer bonds may be left out. HSE06 often makes so wide a gap too narrow, by a few tenths of an eV or, in the widest, by over 2 eV, so levels may lie further from one edge or both than is given, and one just inside the true gap may be missed. The edges' error also passes into the formation energies of charged states, and of those with a shallow or localised carrier."]}, "run_times": {"this_property": ["Our DFT code, r²SCAN single point, 2 runs (12 atoms): 19 s (36 k-points) and 56 s (5×5×5 k-mesh) on 4 vCPUs (Intel Xeon).", "Our DFT code, r²SCAN single point with band energies, 2 runs (12 atoms, 36 k-points): 28 s (bands at 13 k-points) and 73 s (bands at 78 k-points) on 4 vCPUs (Intel Xeon).", "Our DFT code, HSE06 single point with band energies (12 atoms, 36 k-points, bands at 1 k-point): 2.1 min on 16 vCPUs (AMD EPYC).", "Our DFT code, r²SCAN single point with band energies (12 atoms, 4×4×4 k-mesh, bands at 4 k-points): 20 s on 4 vCPUs (AMD EPYC).", "Our DFT code, r²SCAN DFPT Γ-point phonons, permittivity and Born charges with their ground state (12 atoms, 60 k-points, further k-points of its own for the field's response): 1.8 min on 16 vCPUs (AMD EPYC).", "pydefect, finite-size charge corrections, 13 runs: 2 to 3 s each on 4 vCPUs (AMD EPYC), summing to 31 s.", "Its runs, timed or not, include those on the perfect crystal, and any on an element, but not those behind its hull of competing phases."]}}